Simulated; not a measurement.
{"formula": "CaLaY", "space_group": "I4mm", "property": "magnetic ground state among collinear orders", "method": {"name": "r²SCAN", "program": "our DFT code", "known_error": "On metals with no moment on V to Ni or in an f shell in our tests, it told rightly whether a magnet has a net moment or is an antiferromagnet in 4 of 7, gave moments to 7 of 18 that have no magnetic order, and made weak magnets' moments several times too large. Its competing phases and elements may have used any of our builds. Put on one zero, their energies agreed within 0.13 meV per atom in nine of ten, but about one magnetic run in fifty ended in another state."}, "notes": ["The moments are spins alone, and a site's is that within a sphere whose radius is about 0.4 of its atom's shortest bond.", "r²SCAN can give a metal moments that are too large, or that the real one lacks, and can choose the wrong order."], "caution": "Some of these results are doubtful; see the notes after them.", "structure": {"cell": {"a": 3.748, "c": 16.333}, "sites": [["Ca", "2a", 0, 0, 0], ["La", "2a", 0, 0, 0.3211], ["Y", "2a", 0, 0, 0.6699]], "relaxed_in": "r²SCAN", "starting_structure": "a calculated one from the Alexandria database"}, "values": {"magnetic_order": "antiferromagnetic", "kind_of_order_is_decided_in_this_method": true, "net_moment_μB_per_formula_unit": 0.0, "site_moments_μB": {"Y": [0.06, -0.06]}, "list_of_orders": [{"order": "the ground state's order (spins opposed in half of the Y–Y pairs at 3.75 Å and half at 8.56 Å)", "energy_meV_per_magnetic_atom": -18.7}, {"order": "parallel spins (0.4 μB on Y)", "energy_meV_per_magnetic_atom": 0}, {"order": "spins opposed in none of the Y–Y pairs at 3.75 Å and all at 8.56 Å (0.3 μB on Y)", "energy_meV_per_magnetic_atom": 19.4}, {"order": "no moments", "energy_meV_per_magnetic_atom": 44}]}, "ground_state": {"method": "r²SCAN", "program": "our DFT code", "energy_above_hull_meV_per_atom": 59}, "repeats": [{"of": "relaxation and ground state", "report": ["VASP relaxed CaLaY again in r²SCAN, from our DFT code's structure and magnetic order, with VASP's own PAW files and energies of the elements. Our DFT code's values are in brackets.", "It has space group I4mm, with a = 3.737 Å (3.748 Å), c = 16.380 Å (16.333 Å), and no atom shifted by more than 0.012 Å within the cell.", "Formation energy: 0.063 eV per atom (0.059).", "Volume: 38.13 Å³ per atom (38.23).", "Gap: 0.00 eV (0.00).", "Largest site moment: 0.10 μB (0.06).", "The repeat started only from the ground state's magnetic order, so it doesn't test which order is lowest."], "run_times": {"this_calculation": ["The learned potential PET-OMat, finite-difference Hessian to precondition DFT's relaxation (6 atoms): 15 s on 4 vCPUs (Intel Xeon).", "VASP, r²SCAN relaxation (6 atoms, 450 k-points, spin-polarised, 4 steps): 76 min on 32 vCPUs (Intel Xeon).", "VASP, r²SCAN single point with band energies (6 atoms, 450 k-points, bands at 181 k-points, spin-polarised): 53 min on 32 vCPUs (Intel Xeon).", "Together these used 69 vCPU-hours."]}}], "notes_on_the_results": {"notes": ["By their coarse meshes of k-points, the list's energies can be several meV off.", "Spins are opposed in half of the Y–Y pairs at 3.75 Å and in all at 5.30 Å. The spins form alternating (101) layers, 3.7 Å apart.", "This is the lowest state found from five collinear starts. The list's distances and energies, per Y, are from rougher runs with fewer k-points, on the structure relaxed from parallel spins. With the two compared states relaxed and with the full k-points, this state lies 18.6 meV per Y below parallel spins."]}}